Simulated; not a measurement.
{"formula": "Au4InGaBi2", "space_group": "P2/m", "property": "optical response and colour of a metal", "method": {"name": "r²SCAN", "program": "dft", "known_error": "In our tests on 21 metals, its reflectance near 633 nm missed the measured one by 4 percentage points in the median, but by 19 to 28 in copper, TiN and AuAl₂, and in an earlier test by 38 in VN."}, "notes": ["The spectrum is that of independent particles, without local fields or spin–orbit coupling. The free electrons' damping isn't calculated, but taken as 0.1 eV. The transitions between bands are smeared by 0.1 eV, and their lifetimes, which would smooth peaks and dips, are left out.", "A reflectance is a flat surface's at normal incidence, and the colour is that of its mirror reflection in daylight. They and ε are means over polarisations. The film is free-standing and has that mean ε, and the sunlight is AM1.5G. The sphere is far smaller than the wavelength, and a value for a range is a mean over photon energy. The dip is the lowest clear local minimum from 390 to 750 nm, and its place is only rough.", "r²SCAN puts the filled d bands of Au too high, so any transitions from them begin too low, in a true metal by some tenths of an eV.", "The lowest plasmon is taken as the first energy at which ε₁ rises through zero with an ε₂ under 2, or under 5 if that zero is sharp. The strongest peak of energy loss can lie far higher. Over 8 eV ε₁ often grazes zero, so the plasmon can be many eV wide, and another zero could have counted. Its energy hasn't been tested against measurement."], "structure": {"cell": {"a": 6.377, "b": 4.216, "c": 7.338, "beta": 112.26}, "sites": [["Au", "2m", 0.1998, 0, 0.7208], ["Au", "2n", 0.2116, 0.5, 0.2505], ["In", "1a", 0, 0, 0], ["Ga", "1f", 0, 0.5, 0.5], ["Bi", "1e", 0.5, 0.5, 0], ["Bi", "1g", 0.5, 0, 0.5]], "relaxed_in": "r²SCAN", "starting_structure": "a calculated one from the Alexandria database"}, "values": {"unscreened_plasma_energy_of_free_electrons_eV": 7.82, "least_unscreened_plasma_energy_over_polarisations_eV": 7.31, "polarisation_of_plasmon_and_onset": "in the direction in which the crystal conducts best", "lowest_plasmon_eV": 9.49, "interband_onset_eV": null, "reflectance_percent": {"450 nm": 73, "550 nm": 73, "633 nm": 80, "650 nm": 81}, "permittivity_at_633_nm": {"ε1": -23, "ε2": 16}, "dip_in_reflectance": {"wavelength_nm": 520, "reflectance_percent": 72}, "interband_ε2": {"0.5 eV": 85, "0.75 eV": 60, "1 eV": 60, "1.25 eV": 36, "1.5 eV": 23, "2 eV": 14, "3 eV": 10, "5 eV": 3.9}, "plasmonic_quality_−ε1/ε2_at_633_nm": 1.5, "colour_CIELAB": {"L*": 89, "a*": 4, "b*": 1, "C*": 4}, "sunlight_absorbed_by_an_opaque_piece_percent": 18, "daylight_through_a_10_nm_film_percent": 22, "width_of_hyperbolic_range_eV": 0.0, "absorption_of_a_small_sphere_in_water_um2_per_um3": {"400 to 700 nm": 10, "700 to 1350 nm": 1.6}, "mean_interband_ε2_from_800_to_2500_nm": 50}, "ground_state": {"method": "r²SCAN", "program": "dft", "energy_above_hull_meV_per_atom": 77, "magnetic_order": "none"}, "notes_on_the_results": {"notes": ["The free electrons' plasma energy is 7.82 eV (8.5 perpendicular to the bc plane, 7.5 along b and 7.3 along c). The plasmon is given for light polarised in the direction in which the crystal conducts best. With the transitions between bands, the lowest plasmon lies at 9.49 eV, where that polarisation's ε₁ rises through zero and ε₂, with the free electrons' part, is 1.4.", "For light polarised in the direction in which the crystal conducts best, the ε₂ of the transitions between bands is already over 1 at 0.3 eV, the lowest energy that is looked at, so no onset is given. A clear window, in which it stays under 1 just above the plasmon, is looked for only where the plasmon lies under 5 eV.", "At 633 nm, depending on the polarisation, the reflectance runs from 79 to 83%, a contrast of 4 points.", "The absorption of a small sphere of it in water has no strong, clear peak between 0.5 and 5 eV, but rises to 136 μm² per μm³ by 5 eV. The sphere's plasmon needs ε₁ near −3.5 and a small ε₂."]}, "run_times": {"this_property": ["r²SCAN single point with independent-particle optics (8 atoms, 336 k-points, 168-point k-mesh for the optics, 122 bands, k·p interpolation between the k-points): 2.1 min on 4 vCPUs (AMD EPYC)."]}}